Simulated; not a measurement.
{"material": "amorphous HfAl₂O₅", "defect": "F in place of O", "method": "These results are calculated by density functional theory, in the hybrid HSE06 unless a key names another functional. The film is modelled by 6 periodic cells, with no surface, which were chosen from 8 for a low energy and a wide gap. First the learned potential PET-MAD-S 1.6 quenched them from the melt at about 70 K/ps, with springs to keep hot anions from pairing. r²SCAN then aged each by keeping whichever of over 100 local disturbances lowered it, and r²SCAN+rVV10 relaxed it to zero stress. Plain r²SCAN then relaxed its atoms once more. Each site is a random O atom of a cell. The film only relaxes about the defect, and isn't melted or annealed with it, so an impurity that was there during growth may be bonded otherwise. Our plane-wave PAW DFT code relaxed each charge at fixed volume and spin, first in r²SCAN (500 eV) from distorted starts and from the neighbouring charges' structures, and then in HSE06 (450 eV) from the best of those, at the k-point (¼, ¼, ¼), with Γ too for the band edges. Spin–orbit coupling and zero-point motion are left out. Charged cells have Kumagai and Oba's correction, and vertical levels that of Gake et al., both in our own code, with the film's dielectric constants from perturbation theory in r²SCAN, at Γ in one to three of its cells.", "known_error": "In our tests, mostly on vacancies, H and main-group guests in oxides and nitrides, a site's thermodynamic level in HSE06 moved by 0.05 eV in VASP at the same structures (root mean square), by 0.2 in a cell four times as large, and by 0.2 with 60% more starts, which moved a mean of six sites by 0.1. Most hardly moved, and a few by 1 eV or more. Those starts moved HSE06's vertical levels by 0.4 eV, and formation energies in both HSE06 and r²SCAN by 0.2, apart from two sites in Si₃N₄. Where we compared them, HSE06's gaps of such cells lay from about 1.5 eV under measured ones (SiO₂ and AlN) to about 1 over (Nb₂O₅), so whether a level near an edge is in a real film's gap isn't settled.", "check_against_measurements": "In HSE06, eleven vertical levels in amorphous oxides were 0.9 eV from measured absorption, photoemission and detrapping energies (root mean square), which misses our bar of 0.6, though an absorption also has the attraction that these leave out. The error in a change was 1.2 eV, against 2.1 for predicting none. HSE06's thermodynamic levels in two silicate glasses failed against redox potentials in melts: under 80% of pairs were in order, and changes were worse than predicting none. A melt compensates each charge and these cells don't, and the errors follow the defect's charge, by about 1 eV for each unit.", "definitions": "A level is the Fermi level at which two relaxed charges are equal in energy, whatever barrier lies between them. A vertical level keeps the atoms of its first charge, and has no attraction between electron and hole. Each method's edges are its own highest filled and lowest empty levels of the same cell with nothing added. They can be tail states, and they and the film's own traps can lie on the miscoordinated atoms that a fast quench leaves. U is the level at which a charge gains an electron less that at which it loses one. It is given only at sites where every carrier is on or beside the defect, so its mean needn't be the difference of the mean levels. A carrier counts as spread if under about half of it lies in a sphere of 15 atoms' volume. So small a cell can't hold a shallow, hydrogen-like state. A state with no unpaired electron is spin-restricted. Each method has its own state of each charge, which is the lowest that it found, except that one with a spread carrier has to be 0.7 eV lower to count, and one with a carrier trapped elsewhere 0.5 eV. Charges that weren't tried can be lower, as the film itself can trap further carriers. A bond is any contact within 0.45 Å of the covalent radii's sum that no third atom bridges at over 80°. Formation energies have the Fermi level at the method's own valence edge, and exchange atoms with F₂ molecules and O₂ molecules. They leave out what the glass itself gained, where undoing the defect shows a gain. An atom's spin or share is that in its Voronoi cell.", "charges_tried": ["+1", "0", "−1"], "site": "2 of 6", "place_angstrom": [1.44, 8.68, 6.45], "bonds_of_the_O_that_was_there_in_r2scan": "Hf at 2.08, Hf at 2.10, Hf at 2.23, Al at 2.29 Å", "the_host_cells_atoms_by_number_of_bonds_in_r2scan": {"Al": {"4": 13, "5": 8, "6": 7}, "Hf": {"6": 6, "7": 7, "8": 1}, "O": {"2": 2, "3": 49, "4": 19}}, "structure_before_relaxing_made_from_the_r2scan_host": {"lattice_angstrom": [[10.732, -0.236, -0.228], [-0.23, 10.615, 0.02], [-0.227, 0.023, 10.949]], "positions_angstrom": {"Al1": [4.7, 9.43, 9.65], "Al2": [2.92, 1.14, 8.83], "Al3": [5.49, 3.4, 0.52], "Al4": [5.31, 6.59, 3.25], "Al5": [2.24, 4.52, 8.93], "Al6": [5.73, 9.26, 7.14], "Al7": [6.22, 8.2, 0.74], "Al8": [2.58, 7.55, 4.81], "Al9": [5.25, 9.54, 4.17], "Al10": [9.05, 7.23, 0.06], "Al11": [7.95, 2.32, 3.15], "Al12": [4.5, 2.11, 3.25], "Al13": [7.86, 7.38, 3.32], "Al14": [5.04, 6.18, 6.59], "Al15": [5.91, 1.43, 9.15], "Al16": [9.43, 2.27, 7.7], "Al17": [-0.6, 1.37, 5.15], "Al18": [4.65, 0.27, 1.13], "Al19": [2.67, 4.89, 3.55], "Al20": [5.08, 3.78, 8.22], "Al21": [10.55, 3.86, 3.59], "Al22": [0.62, 2.43, 10.45], "Al23": [8.09, 4.91, 1.52], "Al24": [1.06, 1.83, 2.57], "Al25": [8.66, 4.99, 9.36], "Al26": [5.43, 4.01, 4.84], "Al27": [6.66, 6.83, 8.88], "Al28": [0.74, 5.28, 6.14], "Hf29": [8.53, -0.19, 9.1], "Hf30": [0.55, 10.45, 7.16], "Hf31": [2.9, 3.01, 6.3], "Hf32": [6.69, 1.67, 5.87], "Hf33": [3.79, 6.57, 0.07], "Hf34": [2.6, 7.97, 8.03], "Hf35": [10.46, 7.96, 4.89], "Hf36": [9.47, 9.7, 1.72], "Hf37": [1.23, 9.52, 10.48], "Hf38": [2.37, 10.08, 3.18], "Hf39": [0.43, 5.35, 0.76], "Hf40": [8.85, 2.06, 0.38], "Hf41": [9.8, 7.6, 8.19], "Hf42": [8.47, 5.2, 6.17], "O43": [7.37, 1.32, 10.04], "O44": [5.61, 3.12, 9.79], "O45": [8.56, 1.0, 2.12], "O46": [9.34, 3.96, -0.15], "O47": [6.26, 10.12, 8.63], "O48": [1.96, 6.53, 0.77], "O49": [9.52, 6.05, 1.44], "O50": [4.96, 7.33, 1.59], "O51": [9.13, 8.64, 3.42], "O52": [10.24, 9.81, 8.72], "O53": [1.07, 6.51, 4.94], "O54": [5.51, 7.72, 10.0], "O55": [2.69, 1.59, 3.19], "O56": [4.2, 3.96, 3.42], "O57": [10.38, 6.22, 6.79], "O58": [1.9, 4.11, 4.96], "O59": [4.45, 4.78, 0.48], "O60": [4.18, 9.16, 7.9], "O61": [0.35, -0.11, 5.1], "O62": [10.02, 4.21, 5.24], "O63": [8.95, 3.92, 7.9], "O64": [4.89, 0.15, 2.99], "O65": [1.16, 4.1, 10.24], "O66": [5.64, 5.45, 8.22], "O67": [8.44, 1.53, 4.71], "O68": [5.61, 9.82, 0.44], "O69": [3.46, 6.46, 3.61], "O70": [-0.24, 8.7, 0.62], "O71": [7.01, 5.95, 2.56], "O72": [1.09, 4.65, 2.64], "O73": [3.33, 3.12, 8.55], "O74": [2.4, 1.25, 7.08], "O75": [8.18, 8.29, 9.41], "O76": [8.15, 6.2, 7.97], "O77": [7.16, 3.35, 1.19], "O78": [6.3, 2.51, 3.73], "O79": [7.91, 8.2, 1.21], "O80": [7.03, 3.76, 5.82], "O81": [9.57, 8.8, 6.56], "O82": [0.73, 0.12, 2.37], "O83": [0.29, 2.5, 1.15], "O84": [4.73, 2.02, 1.36], "O85": [9.45, 0.06, -0.01], "O86": [5.92, 10.25, 5.67], "O87": [3.42, 6.95, 6.39], "O88": [2.99, 6.09, 9.05], "O89": [5.65, 2.14, 7.56], "O90": [9.93, 6.18, 9.88], "O91": [-0.16, 1.77, 6.82], "O92": [1.49, 4.33, 7.38], "O93": [4.53, 2.18, 5.2], "O94": [6.24, 8.18, 3.67], "O95": [9.89, 1.83, 9.33], "O96": [4.4, 0.63, 9.7], "O97": [8.98, 3.76, 2.75], "O98": [2.82, 10.04, 1.22], "O99": [1.99, 10.06, 8.61], "O100": [8.11, 1.12, 7.39], "O101": [6.15, 7.59, 7.14], "O102": [7.46, 5.95, 10.43], "O103": [1.76, 1.18, 10.21], "O104": [3.13, 8.56, 10.18], "O105": [1.31, 8.53, 3.74], "O106": [0.9, 7.92, 9.18], "O107": [0.13, 2.37, 3.92], "O108": [3.63, 9.02, 4.52], "O109": [5.69, 5.81, 4.9], "O110": [8.69, 6.62, 4.74], "O111": [4.43, 4.34, 6.48], "F112": [1.44, 8.68, 6.45]}}, "gap_in_hse06_ev": 5.89, "gap_in_r2scan_ev": 4.81, "levels": [{"charges": "+1/0", "above_valence_edge_in_hse06_ev": 5.54, "below_conduction_edge_in_hse06_ev": 0.35, "above_valence_edge_in_r2scan_ev": 4.64, "notes_on_hse06": ["Here the spin changes on the atoms beside the F, and hardly on the F itself."]}, {"charges": "0/−1", "above_valence_edge_in_hse06_ev": 4.3, "below_conduction_edge_in_hse06_ev": 1.58, "above_valence_edge_in_r2scan_ev": 3.52, "notes_on_hse06": ["Here a carrier lies mainly on the film's atoms beyond the defect's first neighbours at charge −1, in a trap that the film has anyway or that the defect made."]}, {"charges": "+1/−1", "above_valence_edge_in_hse06_ev": 4.92, "below_conduction_edge_in_hse06_ev": 0.97, "above_valence_edge_in_r2scan_ev": 4.08, "notes_on_hse06": ["Here a carrier lies mainly on the film's atoms beyond the defect's first neighbours at charge −1, in a trap that the film has anyway or that the defect made."]}], "vertical_levels": [{"from_charge": "0", "to_charge": "+1", "above_valence_edge_in_hse06_ev": 3.82, "below_conduction_edge_in_hse06_ev": 2.07}], "states_in_hse06": [{"charge": "+1", "unpaired_electrons": 0, "lowest_of_the_charges_tried_at_fermi_levels": "below 4.92 eV", "formation_energy_in_hse06_ev": -3.64, "formation_energy_in_r2scan_ev": -2.79, "correction_included_in_hse06_ev": 0.14, "bonds_of_the_added_F": "Hf at 2.17, Hf at 2.22, Hf at 2.37 Å", "unpaired_electrons_tried_in_either_method": [0], "starts": {"HSE06": 1, "r²SCAN": 7}, "largest_force_ev_per_angstrom": 0.006}, {"charge": "0", "unpaired_electrons": 1, "carriers": "on or beside the defect", "formation_energy_in_hse06_ev": 1.89, "formation_energy_in_r2scan_ev": 1.85, "bonds_of_the_added_F": "Hf at 2.16, Hf at 2.27, Hf at 2.51 Å", "atoms_with_most_spin": [{"atom": "Hf34", "spin": 0.26, "from_the_added_atom_angstrom": 2.3, "bonds": "O at 2.01, O at 2.08, O at 2.15, O at 2.15, O at 2.21, O at 2.24, F at 2.27 Å"}, {"atom": "Hf41", "spin": 0.17, "from_the_added_atom_angstrom": 3.6, "bonds": "O at 2.01, O at 2.04, O at 2.08, O at 2.19, O at 2.21, O at 2.25, O at 2.30 Å"}, {"atom": "Hf30", "spin": 0.12, "from_the_added_atom_angstrom": 2.2, "bonds": "O at 2.07, O at 2.08, O at 2.12, O at 2.15, F at 2.16, O at 2.17, O at 2.18 Å"}], "other_minima": [{"uncorrected_energy_over_this_in_hse06_ev": -0.37, "unpaired_electrons": 1, "carriers": "some trapped elsewhere in the film"}, {"uncorrected_energy_over_this_in_hse06_ev": 0.29, "unpaired_electrons": 1, "carriers": "some trapped elsewhere in the film"}], "unpaired_electrons_tried_in_either_method": [1], "starts": {"HSE06": 3, "r²SCAN": 11}, "largest_force_ev_per_angstrom": 0.021, "relaxed_positions_of_atoms_that_moved_over_0.15_angstrom": {"Hf35": [10.43, 8.03, 4.76], "O53": [1.06, 6.64, 5.08], "O57": [10.4, 6.06, 6.94], "O81": [9.73, 8.72, 6.5], "O106": [0.94, 7.88, 9.45], "F112": [1.76, 8.97, 6.23]}}, {"charge": "−1", "unpaired_electrons": 0, "carriers": "some trapped elsewhere in the film", "lowest_of_the_charges_tried_at_fermi_levels": "above 4.92 eV", "formation_energy_in_hse06_ev": 6.2, "formation_energy_in_r2scan_ev": 5.38, "correction_included_in_hse06_ev": 0.2, "bonds_of_the_added_F": "Hf at 2.09, Hf at 2.35 Å", "trapped_pairs": [{"what": "a pair of electrons", "mainly_on": [{"atom": "Hf34", "share": 0.21, "from_the_added_atom_angstrom": 4.1, "bonds": "O at 2.00, O at 2.04, O at 2.12, O at 2.16, O at 2.22, O at 2.29 Å"}, {"atom": "Hf30", "share": 0.21, "from_the_added_atom_angstrom": 2.3, "bonds": "O at 2.02, O at 2.05, O at 2.05, O at 2.12, O at 2.17, F at 2.35 Å"}, {"atom": "Hf35", "share": 0.13, "from_the_added_atom_angstrom": 3.8, "bonds": "O at 2.00, O at 2.09, O at 2.18, O at 2.19, O at 2.21, O at 2.23, O at 2.62 Å"}]}], "other_minima": [{"uncorrected_energy_over_this_in_hse06_ev": 1.34, "unpaired_electrons": 2}], "unpaired_electrons_tried_in_either_method": [0, 2], "starts": {"HSE06": 2, "r²SCAN": 18}, "largest_force_ev_per_angstrom": 0.021, "relaxed_positions_of_atoms_that_moved_over_0.15_angstrom": {"Al2": [2.94, 1.19, 9.02], "Hf30": [0.68, 10.64, 7.09], "Hf35": [10.31, 7.94, 4.99], "Hf37": [1.33, 9.51, 10.62], "Hf38": [2.42, 10.17, 3.39], "O52": [10.1, 9.87, 8.31], "O55": [2.73, 1.7, 3.0], "O61": [-0.15, -0.27, 5.34], "O73": [3.4, 3.22, 8.7], "O74": [2.29, 1.49, 7.42], "O81": [9.01, 8.32, 6.46], "O103": [1.78, 1.17, 10.37], "O105": [1.33, 8.66, 4.0], "O106": [0.88, 8.01, 9.32], "O108": [3.74, 8.88, 4.43], "O110": [8.69, 6.45, 4.59], "F112": [2.11, 11.03, 5.27]}}]}